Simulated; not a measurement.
{"formula": "BaSr3Sn2", "space_group": "Pmc2_1", "property": "relaxed structure and formation energy", "method": {"name": "r²SCAN", "program": "dft", "known_error": "On alloys and other crystals with few anions or none in our tests, it missed measured formation enthalpies by 0.05 eV per atom and volumes by 1.5% on average. Its competing phases and elements may have used one too. Put on one zero, their energies agreed within 0.13 meV per atom in nine of ten, but about one magnetic run in fifty ended in another state."}, "notes": ["A learned potential took the relaxation's first steps, and DFT finished it. No distortion of lower symmetry was looked for, except any that an order of spins or orbitals brings, so the crystal may be unstable against one.", "The values with spin–orbit coupling rest on a further run, with no atom moved. All the others leave it out.", "The hull is built from a list of measured and predicted phases of these elements, in the same method. Most of those were relaxed by a learned potential and then loosely by DFT, which in a few left the potential's cell as it was.", "A label such as Sr1 counts that element's sites, in the structure's order.", "Our list of phases has no other structure of this formula, so none was compared."], "caution": "Some of these results are doubtful; see the notes after them.", "structure": {"cell": {"a": 5.43, "b": 10.134, "c": 8.721}, "sites": [["Ba", "2a", 0, 0.07, 0], ["Sr", "2a", 0, 0.3279, 0.3704], ["Sr", "2b", 0.5, 0.178, 0.6709], ["Sr", "2b", 0.5, 0.4281, 0.0436], ["Sn", "2a", 0, 0.358, 0.7614], ["Sn", "2b", 0.5, 0.147, 0.2781]], "relaxed_in": "r²SCAN", "before_relaxation": {"source": "a calculated one from the Alexandria database", "space_group": "Pmc2_1", "cell": {"a": 5.43, "b": 10.206, "c": 8.708}, "sites": [["Ba", "2a", 0, 0.0696, 0], ["Sr", "2a", 0, 0.3268, 0.371], ["Sr", "2b", 0.5, 0.1797, 0.6729], ["Sr", "2b", 0.5, 0.4287, 0.0451], ["Sn", "2a", 0, 0.3597, 0.7645], ["Sn", "2b", 0.5, 0.1451, 0.2779]]}}, "values": {"formation_energy_eV_per_atom": -0.768, "energy_above_hull_meV_per_atom": 4, "cohesive_energy_eV_per_atom": 3.09, "band_gap_eV": 0.45, "gap_is_direct": true, "least_direct_gap_eV": 0.45, "density_g_per_cm3": 4.41, "volume_Å3_per_atom": 39.99, "magnetic_order": "none", "formation_energy_with_spin_orbit_eV_per_atom": -0.77, "band_gap_with_spin_orbit_eV": 0.43, "least_direct_gap_with_spin_orbit_eV": 0.43, "dimensions_of_bonding": 3, "is_polar": true, "nearest_neighbours_Å": {"Sr–Sn": 3.32, "Ba–Sn": 3.58}, "neighbours": {"Ba": "5 Sn (1 at 3.58, 2 at 3.72 and 2 at 3.99 Å) and 6 Sr at 3.99 to 4.19 Å", "Sr1": "4 Sn (1 at 3.32, 2 at 3.37 and 1 at 3.42 Å), 6 Sr (2 at 3.97 and 4 at 4.07 Å) and 2 Ba at 4.15 and 4.19 Å", "Sr2": "4 Sn (2 at 3.36, 1 at 3.42 and 1 at 3.44 Å), 4 Ba (2 at 3.99 and 2 at 4.10 Å) and 4 Sr (2 at 4.07, 1 at 4.12 and 1 at 4.14 Å)", "Sr3": "5 Sn (1 at 3.51, 2 at 3.73 and 2 at 3.96 Å) and 6 Sr at 3.97 to 4.14 Å", "Sn1": "8 Sr at 3.32 to 3.96 Å and 1 Ba at 3.58 Å", "Sn2": "5 Sr at 3.37 to 3.51 Å and 4 Ba (2 at 3.72 and 2 at 3.99 Å)"}, "lowest_mixture_of_other_formulas": [{"formula": "Sr2Sn", "space_group": "Pnma", "share_of_atoms": 0.5, "formation_energy_eV_per_atom": -0.753, "structure_is_from": "the Materials Project"}, {"formula": "BaSrSn", "space_group": "Pnma", "share_of_atoms": 0.5, "formation_energy_eV_per_atom": -0.791, "structure_is_by_analogy": true}], "energy_above_that_mixture_meV_per_atom": 4}, "notes_on_the_results": {"notes": ["With a gap as narrow as this crystal's, r²SCAN can put the wrong valley lowest, as it does in Ge.", "The formation energy is relative to bcc Ba, fcc Sr (ferromagnetic in r²SCAN, unlike the real metal; the moments lower it by about 8 meV per atom) and grey Sn.", "The relaxed crystal is itself among the listed phases, one from Alexandria.", "No moments survive from a start with parallel spins.", "The band gap is direct, at Γ.", "In r²SCAN, a gap as narrow as this crystal's is often half the real one, or less."]}, "run_times": {"relaxation_and_ground_state": ["The learned potential PET-MAD, first guess at the structure, which DFT may not use (12 atoms): 9 s on 4 vCPUs (AMD EPYC).", "r²SCAN single point, 2 runs (12 atoms): 26 s (45 k-points) and 33 s (24 k-points, spin-polarised) on 4 vCPUs (AMD EPYC).", "r²SCAN relaxation, 2 runs (12 atoms): 11 s (90 k-points, 2 steps) and 19 s (54 k-points, 5 steps) on 16 vCPUs (AMD EPYC).", "r²SCAN single point with band energies (12 atoms, 54 k-points, bands at 84 k-points): 25 s on 16 vCPUs (AMD EPYC).", "r²SCAN single point with band energies (12 atoms, 54 k-points, bands at 4 k-points): 26 s on 4 vCPUs (AMD EPYC).", "r²SCAN+SOC single point with band energies (12 atoms, 45 k-points, bands at 11 k-points): 34 s on 16 vCPUs (AMD EPYC).", "Together these used 30 vCPU-minutes."]}}